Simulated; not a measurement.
{"formula": "Li3CmBi2", "space_group": "P-3m1", "property": "optical response and colour of a metal", "method": {"name": "r²SCAN", "program": "dft", "known_error": "In our tests on 21 metals, its reflectance near 633 nm missed the measured one by 4 percentage points in the median, but by 19 to 28 in copper, TiN and AuAl₂, and in an earlier test by 38 in VN."}, "notes": ["The spectrum is that of independent particles, without local fields or spin–orbit coupling. The free electrons' damping isn't calculated, but taken as 0.1 eV. The transitions between bands are smeared by 0.1 eV, and their lifetimes, which would smooth peaks and dips, are left out.", "A reflectance is a flat surface's at normal incidence, and the colour is that of its mirror reflection in daylight. They and ε are means over polarisations. The film is free-standing and has that mean ε, and the sunlight is AM1.5G. The sphere is far smaller than the wavelength, and a value for a range is a mean over photon energy.", "These are the figures of the magnetic order that is given, and can change much with that order. The plasma energy and colour can be far off if the moments are false. Correlation, which makes the electrons of a narrow f band heavier, is left out, so the real plasma energies are probably lower. r²SCAN misplaces the f levels of Cm, so the transitions from or to them are unreliable.", "The remaining notes are on the crystal's structure and ground state.", "Nearly all the compounds of Cm from which the hull is built are copies of like elements' compounds, so a missing competing phase is likelier than usual.", "r²SCAN can choose the wrong magnetic order in a metal."], "caution": "Some of these results are doubtful; see the notes after them.", "structure": {"cell": {"a": 4.67, "c": 7.419}, "sites": [["Li", "1a", 0, 0, 0], ["Li", "2d", "1/3", "2/3", 0.1464], ["Cm", "1b", 0, 0, 0.5], ["Bi", "2d", "1/3", "2/3", 0.7501]], "relaxed_in": "r²SCAN", "starting_structure": "a guess, made by putting other elements into another crystal's structure, with its cell estimated from like compounds, by learned potentials and a fit to DFT's volumes"}, "values": {"unscreened_plasma_energy_of_free_electrons_eV": null, "polarisation_of_plasmon_and_onset": "none, as they are those of the mean ε", "lowest_plasmon_eV": null, "interband_onset_eV": 0.78, "reflectance_percent": {"450 nm": 44, "550 nm": 41, "633 nm": 43, "650 nm": 43}, "permittivity_at_633_nm": {"ε1": 13, "ε2": 14}, "interband_ε2": {"0.5 eV": 0.6, "0.75 eV": 0.67, "1 eV": 5.1, "1.25 eV": 11, "1.5 eV": 12, "2 eV": 14, "3 eV": 14, "5 eV": 11}, "colour_CIELAB": {"L*": 71, "a*": 1, "b*": -2, "C*": 2}, "sunlight_absorbed_by_an_opaque_piece_percent": 58, "daylight_through_a_10_nm_film_percent": 30, "width_of_hyperbolic_range_eV": 0.0, "absorption_of_a_small_sphere_in_water_um2_per_um3": {"400 to 700 nm": 10, "700 to 1350 nm": 2.6}, "mean_interband_ε2_from_800_to_2500_nm": 6.1}, "ground_state": {"method": "r²SCAN", "program": "dft", "energy_above_hull_meV_per_atom": 0, "magnetic_order": "ferromagnetic", "kind_of_order_is_decided_in_this_method": false}, "notes_on_the_results": {"notes": ["In this method it is a semimetal, whose few free carriers depend on how the Fermi level is smeared. Their plasma energy comes out about 0.9 eV (0.8 across c and 1.0 along c), which is too rough to count as a value, and the plasmon gets none either.", "Up to 8 eV, the mean ε₂ of the transitions between bands has a local peak of 15 at 2.6 eV. It first reaches 1 at 0.78 eV.", "The absorption of a small sphere of it in water has no strong, clear peak between 0.5 and 5 eV, but rises to 50 μm² per μm³ by 5 eV. The sphere's plasmon needs ε₁ near −3.5 and a small ε₂.", "From 4.18 eV to 4.57 eV, ε₁ is negative for one polarisation and positive for another. But to count as hyperbolic it has to be larger in size than ε₂ in both, and no such range is 0.05 eV wide. Within that stretch it comes nearest at 4.35 eV, where ε is 1.2 + 12i across c and −1.6 + 14i along c.", "The remaining notes are on the crystal's structure and ground state.", "The magnetic order is undecided, since the lowest states are too close to rank with confidence.", "The gap depends on the order: in r²SCAN and on the same k-points, another state, with opposed spins and no net moment, has a gap of 0.37 eV.", "Spin–orbit coupling takes the ground state's density of states at the Fermi level from 0.03 to 0.07 per eV per atom."]}, "run_times": {"this_property": ["r²SCAN single point with independent-particle optics (6 atoms, 756 k-points, 52 empty bands, k·p interpolation between the k-points, spin-polarised): 92 min on 4 vCPUs (Intel Xeon)."]}}